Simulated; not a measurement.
{"material": "amorphous C₄₃Si₃₁H₂₆ at 1.889 g/cm³", "nominal_atomic_percent": {"C": 43.0, "H": 26.0, "Si": 31.0}, "how_its_cells_were_made": "Learned potentials (NEPs) cooled 6 melts of about 123 atoms (starting temperature 3200 to 3900 K) at 7 to 8.5 K/ps, at the stated density. Of several coolings of each, the amorphous one of lowest energy was annealed by the learned potential PET-MAD. The amorphous ones were 6 from the NEP fitted to PBEsol. VASP, in r²SCAN+rVV10 without spin, then relaxed each glass's atoms at 0 K. Springs hindered gas molecules from forming while it was hot. The density is an input. So fast a quench leaves far more dangling bonds than a real film has, and the composition may really crystallise or unmix.", "cell": "Number 1 of 6. One cell's values scatter about the glass's.", "atoms_in_the_cell": {"C": 53, "H": 32, "Si": 38}, "structure": {"method": "A learned potential's quench, last relaxed in r²SCAN+rVV10 by our DFT code.", "cubic_cell_side_angstrom": 11.513, "positions_angstrom": {"C": [[9.97, 4.65, 10.63], [10.27, 2.07, 6.09], [1.26, 3.46, 0.34], [2.29, 6.42, 1.07], [0.5, 8.62, 11.17], [8.44, 4.91, 5.14], [8.07, 6.13, 0.97], [0.6, 3.64, 5.01], [0.82, 11.19, 6.38], [11.03, 4.69, 2.09], [4.32, 6.38, 4.8], [10.08, 10.87, 8.19], [2.66, 5.44, 7.13], [5.11, 4.96, 4.52], [1.9, 2.5, 9.12], [9.91, 2.07, 11.44], [7.18, 5.09, 9.85], [9.51, 5.68, 4.29], [3.66, 7.79, 9.32], [3.15, 9.84, 0.47], [6.75, 7.05, 3.41], [4.6, 9.19, 3.17], [1.63, 2.55, 7.8], [0.82, 0.27, 11.43], [0.99, 10.81, 4.99], [1.74, 9.6, 4.58], [11.18, 4.63, 7.79], [8.61, 4.97, 6.65], [5.27, 5.06, 1.49], [3.3, 1.32, 0.02], [11.0, 10.0, 8.7], [4.94, 7.36, 9.59], [9.56, 10.3, 11.16], [9.72, 7.23, 9.63], [0.08, 2.18, 5.27], [7.2, 3.79, 10.79], [3.0, 2.11, 5.3], [2.58, 7.37, 2.28], [2.7, 4.44, 3.02], [1.81, 1.41, 2.78], [1.17, 5.79, 9.89], [5.52, 4.66, 7.67], [0.94, 6.56, 4.33], [5.71, 8.18, 10.61], [5.45, 9.66, 10.24], [2.6, 10.85, 9.02], [5.14, 7.57, 0.46], [5.27, 2.38, 3.26], [3.08, 0.38, 2.88], [3.74, 5.03, 10.19], [8.51, 2.87, 8.46], [7.78, 4.1, 2.64], [4.59, 11.19, 5.21]], "H": [[1.99, 9.02, 5.48], [7.68, 7.63, 3.45], [9.41, 2.01, 5.41], [9.57, 6.72, 4.63], [4.33, 11.38, 6.25], [7.94, 3.1, 3.03], [5.62, 1.87, 2.36], [9.07, 10.88, 8.59], [3.35, 11.17, 8.27], [2.3, 6.34, 6.61], [5.96, 9.87, 9.3], [9.14, 7.47, 8.72], [8.21, 1.84, 8.22], [9.4, 9.97, 0.68], [9.08, 5.92, 6.92], [5.55, 10.69, 5.16], [6.4, 3.07, 10.53], [8.56, 10.52, 10.77], [6.78, 7.98, 10.58], [8.55, 3.85, 4.86], [5.31, 11.39, 1.28], [6.16, 2.61, 3.85], [5.87, 8.57, 5.53], [0.72, 6.76, 5.39], [5.47, 9.84, 3.0], [5.8, 10.36, 11.0], [10.68, 0.35, 3.12], [4.97, 3.71, 7.86], [11.44, 8.7, 2.63], [9.7, 11.0, 5.58], [4.03, 2.13, 11.42], [1.64, 8.74, 7.53]], "Si": [[4.17, 1.25, 4.26], [6.39, 6.71, 1.61], [5.39, 5.48, 9.37], [1.16, 4.24, 6.89], [9.21, 5.33, 2.38], [10.87, 3.63, 0.41], [8.67, 6.01, 10.72], [10.93, 5.58, 9.3], [3.4, 10.38, 3.98], [2.73, 6.16, 3.8], [4.07, 5.9, 0.33], [2.2, 0.87, 10.07], [2.09, 3.04, 4.04], [8.89, 3.12, 10.3], [1.37, 10.04, 0.23], [5.35, 7.86, 4.32], [3.9, 8.51, 1.59], [9.82, 3.57, 7.26], [10.51, 0.44, 11.28], [6.94, 5.26, 4.06], [1.12, 8.16, 3.33], [0.39, 0.81, 3.86], [4.39, 5.19, 6.25], [2.05, 4.04, 10.27], [11.27, 5.02, 4.02], [3.58, 9.57, 10.07], [10.47, 0.25, 6.61], [7.4, 4.38, 8.0], [1.2, 10.12, 7.92], [1.42, 4.77, 1.64], [2.75, 6.15, 8.94], [10.49, 8.91, 10.17], [3.83, 11.49, 1.18], [1.69, 1.73, 0.93], [7.0, 4.45, 1.01], [1.6, 1.52, 6.28], [1.29, 7.03, 11.21], [4.57, 4.12, 2.94]]}}, "density": {"method": "It's an input.", "g_per_cm3": 1.89}, "pressure": {"method": "The static pressure at that density, in r²SCAN+rVV10 by our DFT code.", "known_error": "It was within 1.5 GPa of VASP's in 19 films. It depends on the quench, and isn't a prediction of a deposited film's stress.", "gpa": -3.3}, "thermal_conductivity": {"method": "Calculated by the harmonic theory of Allen and Feldman, in r²SCAN+rVV10 without spin, by our plane-wave PAW DFT code. That relaxed the cell's atoms again at its volume, to 0.003 eV/Å, and found its force constants by perturbation theory, at 500 eV and the k-point (¼, ¼, ¼). They were interpolated to 4×4×4 wavevectors. The long-ranged forces of the Born charges are left out in this cell, where the filled and empty levels at that k-point, which may be a defect's, lie within 0.5 eV, and the levels there are smeared by 0.05 eV. A mode's diffusivity sums its couplings to the others by the heat flux, and we gave that sum's delta function a Gaussian's standard deviation of 1.8 meV, which is four spacings of the lower half of the modes. The modes have Bose–Einstein statistics, and the structure is frozen at every temperature. Anharmonicity, the long free paths of sound waves, any electrons' heat and a film's interfaces are left out.", "known_error": "It failed its check, and can read far too low. For 17 films of silicon nitride, silicon and carbon at room temperature, it gave a median 0.7 of the measured value, and 0.4 to 1.0 for eight in ten. It told them apart no better than one constant does. Hydrogenated silicon came out at a third of the measured value, and a bulk diamond-like carbon at under a tenth. Three carbon films read 0.8 to 1.5 at room temperature, and 0.4 to 0.9 at 100 K.", "cautions": ["Some of these results are doubtful; see the notes after them."], "at_300_k_w_per_m_k": 0.751, "along_x_y_and_z_at_300_k_w_per_m_k": [0.676, 0.743, 0.833], "by_temperature_w_per_m_k": {"100 K": 0.318, "150 K": 0.485, "200 K": 0.605, "250 K": 0.69, "300 K": 0.751, "400 K": 0.827, "500 K": 0.87, "600 K": 0.896}, "notes_on_the_results": {"cautions": ["In this cell, halving or doubling the Gaussian changes the value at 100 K by 14%."]}}, "run_times": ["r²SCAN+rVV10 relaxation, perturbation theory and Allen–Feldman sums in our DFT code (123 atoms): 681 s on 16 vCPUs (AMD EPYC)."]}